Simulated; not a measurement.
{"formula": "Cr5Al8", "space_group": "R3m", "property": "band gap", "method": {"name": "HSE06, without phonons or spin–orbit coupling", "program": "dft", "known_error": "In our tests HSE06 closed several narrow gaps, of up to 0.3 eV, and an optical one of 0.75 eV. A zero can also be false where the real crystal has a lower symmetry."}, "notes": ["The remaining notes are on the crystal's structure and ground state.", "r²SCAN puts the magnetic metals Cr, Fe and Co too low in energy beside many of their compounds, so one that has been made can seem unstable, most of all where that element is among its competing phases.", "r²SCAN can give a metal moments that are too large, or that the real one lacks, and can choose the wrong order.", "r²SCAN's large moments on Cr made several metals' volumes over 5% too large in our tests."], "values": {"band_gap_eV": 0.0}, "structure": {"cell": {"a": 13, "c": 7.945}, "sites": [["Cr", "3a", 0, 0, 0], ["Cr", "9b", 0.074, 0.926, 0.7441], ["Cr", "9b", 0.1172, 0.8828, 0.0646], ["Cr", "9b", 0.2186, 0.7814, 0.5845], ["Al", "3a", 0, 0, 0.4977], ["Al", "9b", 0.1169, 0.8831, 0.4292], ["Al", "9b", 0.2157, 0.7843, 0.244], ["Al", "9b", 0.2527, 0.7473, 0.9033], ["Al", "18c", 0.0074, 0.3786, 0.4702]], "relaxed_in": "r²SCAN", "starting_structure": "a measured one from the Crystallography Open Database"}, "ground_state": {"method": "r²SCAN", "program": "dft", "energy_above_hull_meV_per_atom": 165, "band_gap_eV": 0.0, "magnetic_order": "ferrimagnetic"}, "notes_on_the_results": {"notes": ["Neither spin has a gap at the Fermi level in HSE06."]}, "run_times": {"this_property": ["HSE06 single point with band energies (26 atoms, 54 k-points, bands at 9 k-points, spin-polarised): 14 min on 16 vCPUs (AMD EPYC).", "HSE06 single point (26 atoms, 54 k-points, spin-polarised): 9.0 min on 16 vCPUs (Intel Xeon).", "Together these used 6.0 vCPU-hours."]}}